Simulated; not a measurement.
{"formula": "Y5Al3", "space_group": "I4/mcm", "property": "optical response and colour of a metal", "method": {"name": "r²SCAN", "program": "dft", "known_error": "In our tests on 21 metals, its reflectance near 633 nm missed the measured one by 4 percentage points in the median, but by 19 to 28 in copper, TiN and AuAl₂, and in an earlier test by 38 in VN."}, "notes": ["The spectrum is that of independent particles, without local fields or spin–orbit coupling. The free electrons' damping isn't calculated, but taken as 0.1 eV. The transitions between bands are smeared by 0.1 eV, and their lifetimes, which would smooth peaks and dips, are left out.", "A reflectance is a flat surface's at normal incidence, and the colour is that of its mirror reflection in daylight. They and ε are means over polarisations. The film is free-standing and has that mean ε, and the sunlight is AM1.5G. The sphere is far smaller than the wavelength, and a value for a range is a mean over photon energy.", "The lowest plasmon is taken as the first energy at which ε₁ rises through zero with an ε₂ under 2, or under 5 if that zero is sharp. The strongest peak of energy loss can lie far higher. Over 8 eV ε₁ often grazes zero, so the plasmon can be many eV wide, and another zero could have counted. Its energy hasn't been tested against measurement."], "structure": {"cell": {"a": 12.036, "c": 5.822}, "sites": [["Y", "4b", 0, 0.5, 0.25], ["Y", "16k", 0.0841, 0.2169, 0], ["Al", "4a", 0, 0, 0.25], ["Al", "8h", 0.1601, 0.6601, 0]], "relaxed_in": "r²SCAN", "starting_structure": "a calculated one from the Alexandria database"}, "values": {"unscreened_plasma_energy_of_free_electrons_eV": 2.33, "least_unscreened_plasma_energy_over_polarisations_eV": 1.75, "polarisation_of_plasmon_and_onset": "along c", "lowest_plasmon_eV": 13.0, "interband_onset_eV": null, "reflectance_percent": {"450 nm": 48, "550 nm": 51, "633 nm": 54, "650 nm": 54}, "permittivity_at_633_nm": {"ε1": -2.8, "ε2": 17}, "interband_ε2": {"0.5 eV": 50, "0.75 eV": 44, "1 eV": 39, "1.25 eV": 31, "1.5 eV": 22, "2 eV": 16, "3 eV": 10, "5 eV": 5.7}, "plasmonic_quality_−ε1/ε2_at_633_nm": 0.17, "colour_CIELAB": {"L*": 77, "a*": 2, "b*": 4, "C*": 4}, "sunlight_absorbed_by_an_opaque_piece_percent": 43, "daylight_through_a_10_nm_film_percent": 32, "width_of_hyperbolic_range_eV": 0.0, "absorption_of_a_small_sphere_in_water_um2_per_um3": {"400 to 700 nm": 22, "700 to 1350 nm": 5.8}, "mean_interband_ε2_from_800_to_2500_nm": 37}, "ground_state": {"method": "r²SCAN", "program": "dft", "energy_above_hull_meV_per_atom": 3, "magnetic_order": "none"}, "notes_on_the_results": {"notes": ["The free electrons' plasma energy is 2.33 eV (1.8 across c and 3.2 along c). The plasmon is given for light polarised along c, where the crystal conducts best. That polarisation's ε₁ first rises through zero at 1.19 eV, but with an ε₂ of 27 that is too damped to count as a plasmon. The lowest zero that is sharp, or has little loss, is the plasmon at 13.00 eV.", "Up to 8 eV, the mean ε₂ of the transitions between bands has a local peak of 8.3 at 5.6 eV. For light polarised along c, the ε₂ of the transitions between bands is already over 1 at 0.3 eV, the lowest energy that is looked at, so no onset is given. A clear window, in which it stays under 1 just above the plasmon, is looked for only where the plasmon lies under 5 eV.", "Between 0.5 and 5 eV, a small sphere of it in water absorbs with its most prominent peak at 4.48 eV, where its cross-section for each volume is 63 μm² per μm³ and ε is −0.80 + 5.6i for the polarisation that absorbs most. The sphere's plasmon needs ε₁ near −3.5 and a small ε₂.", "From 3.71 eV to 4.72 eV, ε₁ is negative for one polarisation and positive for another, and that is the widest of several such stretches. But to count as hyperbolic it has to be larger in size than ε₂ in both, and no such range is 0.05 eV wide. Within that stretch it comes nearest at 4.55 eV, where ε is 0.67 + 4.8i across c and −0.68 + 5.4i along c."]}, "run_times": {"this_property": ["r²SCAN single point with independent-particle optics (16 atoms, 160 k-points, 80-point k-mesh for the optics, 232 bands, k·p interpolation between the k-points): 1.8 min on 4 vCPUs (AMD EPYC)."]}}